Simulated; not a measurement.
{"formula": "KPrF4", "space_group": "Pnma", "property": "effective masses", "method": {"name": "r²SCAN without spin–orbit coupling or phonons, as the bare bands' conductivity masses, averaged over each edge's carriers at 300 K", "program": "Our DFT code and BoltzTraP2 26.3.1"}, "notes": ["A carrier's mass is the harmonic mean over directions.", "The distance to the next band is the least at one k-point, among the states within 0.1 eV of the edge.", "Real 4f levels, which are left out, can lie within the gap, and then take the place of a band edge.", "Coordinates of k are in the reciprocal axes of the conventional cell.", "The remaining notes are on the crystal's structure and ground state.", "Pr is calculated as trivalent, with its 4f electrons held in the core, so their moment and levels are left out. Its PAW file is pslibrary's, regenerated with an added f projector that was set by agreement with VASP.", "Pr's filled 4f level can really lie above the anions' bands, and narrow the gap greatly.", "The gap in r²SCAN is usually too narrow, unless a real 4f level lies inside it."], "caution": "Some of these results are doubtful; see the notes after them.", "structure": {"cell": {"a": 6.257, "b": 3.78, "c": 15.594}, "sites": [["K", "4c", 0.2213, 0.25, 0.203], ["Pr", "4c", 0.2517, 0.25, 0.9386], ["F", "4c", 0.0053, 0.25, 0.0593], ["F", "4c", 0.0886, 0.25, 0.8045], ["F", "4c", 0.1014, 0.25, 0.3646], ["F", "4c", 0.1373, 0.25, 0.5365]], "relaxed_in": "r²SCAN", "starting_structure": "a measured one from the Crystallography Open Database"}, "values": {"electron_mass_mₑ": 1.6, "electron_masses_by_direction_mₑ": {"along a": 1.1, "along b": 1.2, "along c": 5.9}, "electron_density_of_states_mass_mₑ": 1.5, "effective_density_of_conduction_states_at_300_K_per_cm3": 4.6e+19, "conduction_bottom_at": "Γ", "distance_to_the_next_conduction_band_eV": 0.0, "hole_mass_mₑ": 21, "hole_masses_by_direction_mₑ": {"along b": 16, "along a": 23, "along c": 25}, "hole_density_of_states_mass_mₑ": 23, "effective_density_of_valence_states_at_300_K_per_cm3": 2.7e+21, "valence_top_at": "near k = (0, 0.2, 0)", "distance_to_the_next_valence_band_eV": 0.0}, "ground_state": {"method": "r²SCAN", "program": "our DFT code", "energy_above_hull_meV_per_atom": 0, "magnetic_order_without_4f_moments": "none"}, "notes_on_the_results": {"notes": ["The remaining notes are on the crystal's structure and ground state.", "Learned potentials relaxed some other structures of this formula and put them higher, and DFT didn't calculate them, so one may still be lower."], "on_the_method": {"known_error": "We have no test on bands as narrow as its holes', whose masses depend strongly on the functional, and whose real carriers often hop as small polarons."}}, "run_times": {"this_property": ["Our DFT code, r²SCAN single point with band energies, 5 runs (24 atoms, 24 k-points): from 11 s (bands at 36 k-points) to 37 s (bands at 320 k-points) on 16 vCPUs (AMD EPYC), summing to 2.0 min.", "Our DFT code, r²SCAN single point with band energies, 2 runs (24 atoms, 24 k-points): 10 s (bands at 1 k-point) and 15 s (bands at 4 k-points) on 4 vCPUs (AMD EPYC).", "BoltzTraP2, band interpolation and Boltzmann transport (24 atoms, 18 bands, 294 irreducible k-points): 15 s on 4 vCPUs (AMD EPYC).", "Together these used 34 vCPU-minutes."]}}